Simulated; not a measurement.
{"material": "amorphous Al₀.₉Ba₀.₁O₁.₀₅N₀.₂₆ on 4H-SiC", "family": "amorphous insulators on GaN and silicon carbide", "design": {"channel": "4H-SiC", "host": "Al", "guest": "Ba", "share": 0.1, "nitrogen": 0.2}, "what": "one cell of amorphous Al₀.₉Ba₀.₁O₁.₀₅N₀.₂₆", "formula": "Al48Ba5N14O56", "method": "Quenched from the melt with the learned potential PET-MAD, which also gave the vibrations, and relaxed with its cell in r²SCAN (our DFT code). The gap with vibrations is from one snapshot, so its difference from the gap at rest is noisy. A gap is at Γ. It passes over one filled level for every 20 anions, and up to as many empty ones that are spread over fewer than ten atoms. Our DFT code is version 0.2.0, and VASP is version 6.6.1, in our patched build r10. PET-MAD gives forces in two ways, as the gradient of its energy and by a quicker direct prediction, which needn't agree with it. This cell was quenched with the gradient, and the glasses in the method's own check against measurements with the direct forces. The optical permittivity is from r²SCAN in VASP.", "check_against_measurements": {"summary": "Barriers for holes were compared with 18 photoemission values from three groups, mostly of simple oxides on GaN. A change of insulator within one group's values was 0.63 eV off, against 1.03 eV for predicting no change, but among the metal oxides alone it was hardly better than predicting no change. Barriers for electrons failed the same check (1.6 eV off, no better than no change), and oxynitrides, the interface's own dipole and the other properties are unchecked.", "properties": {"barrier for holes": {"bar": "missed, with an error in a change of 0.63 eV, where 0.5 was allowed and predicting no change gives 1.03", "least_change_taken_as_resolved": "0.65 eV"}}, "failed": {"barrier for electrons": "an error in a change of 1.63 eV, against a bar of 0.50 and 1.60 for predicting no change"}}, "known_limit": "Against 12 measured cases on GaN and SiC, ten of this method's conduction edges were within about 0.8 eV, as often high as low. MgO's was about 3 eV too low, and that of an oxide of Al and Ti 1.5 eV too high. So a change in the barrier for electrons between insulators was no better than predicting none.", "caveats": ["By our own rule, a cell is partly crystallised if its cations' strongest Bragg peak is over half a perfect crystal's. Glassy ones have 0.15 to 0.4 of it, and some lie between.", "The hybrid's gaps of these glasses can miss those of real films by about 2 eV either way. Silica's is 9.9 eV against a measured 8.9 (Afanas'ev and Stesmans, 2000), and MgO's barriers on GaN are 2.3 eV for holes and 0.1 for electrons, against a measured 1.2 and 2.8 (Supardan and colleagues, 2019)."], "quench_ps": 13.8, "partly_crystallised": false, "density_g_cm3": 3.286, "optical_permittivity_zz": 3.054, "gap_ev": {"r2scan": 3.114, "hse06": 3.996, "dielectric_dependent_pbe0": 5.388, "dielectric_dependent_pbe0_with_vibrations": 5.335}, "cations": {"Al": {"anions_around": 4.292, "median_bond_angstrom": 1.818}, "Ba": {"anions_around": 6.2, "median_bond_angstrom": 2.826}}, "largest_force_left_ev_angstrom": 0.031, "structure_from_learned_potential": {"lattice_angstrom": [[11.623, 0.0, 0.0], [0.0, 11.623, 0.0], [0.0, 0.0, 11.623]], "sites_fractional": [["O", 0.3143, 0.6766, 0.2434], ["O", 0.0627, 0.6011, 0.016], ["N", 0.574, 0.3418, 0.1815], ["O", 0.4846, 0.0803, 0.7129], ["Al", 0.1691, 0.3835, 0.3366], ["O", 0.3736, 0.2957, 0.0655], ["Al", 0.0772, 0.2142, 0.1893], ["O", 0.9975, 0.9175, 0.4337], ["Al", 0.3603, 0.538, 0.3052], ["O", 0.9237, 0.0156, 0.6438], ["O", 0.2526, 0.3379, 0.4855], ["O", 0.9294, 0.2833, 0.6068], ["Al", 0.4862, 0.8576, 0.7771], ["N", 0.8425, 0.8693, 0.8113], ["Al", 0.8549, 0.1128, 0.0566], ["N", 0.7368, 0.9814, 0.037], ["Al", 0.0871, 0.8799, 0.1415], ["Al", 0.3549, 0.3982, 0.9566], ["Al", 0.366, 0.0709, 0.8103], ["Al", 0.9664, 0.6139, 0.6413], ["Al", 0.4735, 0.6505, 0.6537], ["Ba", 0.6851, 0.1557, 0.5985], ["Al", 0.7626, 0.5148, 0.2229], ["Al", 0.4002, 0.1555, 0.6115], ["O", 0.0823, 0.0602, 0.7996], ["Al", 0.569, 0.9492, 0.0611], ["Al", 0.9655, 0.0185, 0.318], ["O", 0.1674, 0.9263, 0.014], ["Al", 0.2044, 0.6033, 0.5353], ["O", 0.8204, 0.9539, 0.2811], ["N", 0.7659, 0.2346, 0.0107], ["Al", 0.3195, 0.1513, 0.0729], ["O", 0.4391, 0.5133, 0.4354], ["N", 0.7531, 0.79, 0.5723], ["Ba", 0.3707, 0.9607, 0.3208], ["O", 0.1002, 0.9828, 0.2462], ["Al", 0.8651, 0.8655, 0.6515], ["Al", 0.5022, 0.3659, 0.7431], ["O", 0.333, 0.6286, 0.6069], ["O", 0.2811, 0.1095, 0.9263], ["O", 0.6318, 0.3019, 0.7802], ["O", 0.7633, 0.3179, 0.4474], ["Al", 0.2134, 0.1904, 0.456], ["Al", 0.3177, 0.8991, 0.9821], ["N", 0.5765, 0.9469, 0.2199], ["O", 0.4772, 0.5652, 0.2117], ["O", 0.0003, 0.3983, 0.3946], ["N", 0.9331, 0.1467, 0.2], ["O", 0.4532, 0.3027, 0.6064], ["O", 0.6587, 0.6731, 0.8948], ["O", 0.1816, 0.9085, 0.6198], ["Al", 0.4094, 0.6665, 0.1036], ["Al", 0.5958, 0.7941, 0.2399], ["O", 0.5138, 0.5169, 0.7462], ["O", 0.3425, 0.1174, 0.4792], ["O", 0.58, 0.9151, 0.885], ["O", 0.984, 0.7669, 0.6137], ["Ba", 0.8705, 0.7442, 0.3753], ["N", 0.8104, 0.3623, 0.2339], ["Al", 0.6154, 0.8404, 0.5107], ["O", 0.8594, 0.5429, 0.5445], ["Al", 0.179, 0.682, 0.3085], ["Al", 0.889, 0.3908, 0.5044], ["Al", 0.6478, 0.3488, 0.3405], ["O", 0.8411, 0.6267, 0.738], ["Al", 0.9555, 0.4359, 0.2495], ["Ba", 0.16, 0.3447, 0.721], ["Al", 0.7462, 0.6376, 0.6108], ["O", 0.7014, 0.1697, 0.2792], ["O", 0.3703, 0.1468, 0.2178], ["N", 0.9042, 0.581, 0.2198], ["O", 0.5142, 0.8173, 0.6303], ["N", 0.4476, 0.5302, 0.9927], ["O", 0.7363, 0.7592, 0.1801], ["O", 0.3226, 0.7547, 0.0171], ["Al", 0.5433, 0.4756, 0.1104], ["O", 0.3518, 0.9182, 0.8291], ["Al", 0.5246, 0.6006, 0.873], ["Al", 0.7084, 0.2765, 0.1423], ["Al", 0.1151, 0.4683, 0.0509], ["Al", 0.8442, 0.2235, 0.3147], ["O", 0.6328, 0.9856, 0.4572], ["N", 0.572, 0.7482, 0.385], ["O", 0.1617, 0.7341, 0.4512], ["Al", 0.6936, 0.682, 0.0481], ["Al", 0.4309, 0.285, 0.2248], ["O", 0.3823, 0.333, 0.8246], ["Al", 0.6768, 0.0192, 0.3135], ["O", 0.2778, 0.133, 0.7012], ["N", 0.7743, 0.0951, 0.8027], ["Al", 0.7259, 0.9636, 0.8773], ["O", 0.3246, 0.3899, 0.2801], ["O", 0.6042, 0.6005, 0.5721], ["O", 0.5089, 0.2924, 0.3842], ["Al", 0.5694, 0.5974, 0.4204], ["Al", 0.7204, 0.2227, 0.8685], ["O", 0.9053, 0.1288, 0.4209], ["Al", 0.9608, 0.675, 0.103], ["O", 0.9654, 0.0628, 0.9643], ["N", 0.105, 0.5509, 0.6441], ["Al", 0.0873, 0.8453, 0.5265], ["O", 0.6684, 0.509, 0.3472], ["O", 0.4178, 0.9912, 0.0489], ["Al", 0.8079, 0.8897, 0.1406], ["O", 0.8425, 0.6818, 0.997], ["Al", 0.4072, 0.3648, 0.4684], ["O", 0.6795, 0.5409, 0.099], ["Ba", 0.2149, 0.6745, 0.8293], ["O", 0.1603, 0.1594, 0.0779], ["Al", 0.809, 0.7189, 0.8557], ["N", 0.0888, 0.3849, 0.1798], ["O", 0.1483, 0.2233, 0.3267], ["Al", 0.9228, 0.0291, 0.8111], ["Al", 0.96, 0.1418, 0.5592], ["O", 0.4476, 0.7104, 0.8013], ["O", 0.0932, 0.7381, 0.2041], ["O", 0.5445, 0.7504, 0.0944], ["Al", 0.1222, 0.0679, 0.9563], ["O", 0.2043, 0.5407, 0.3785], ["O", 0.1117, 0.1386, 0.5577], ["O", 0.9455, 0.8393, 0.106], ["O", 0.2079, 0.4364, 0.9398], ["Al", 0.1589, 0.0429, 0.6702]]}, "structure_after_r2scan": {"lattice_angstrom": [[11.589, -0.226, -0.044], [-0.226, 11.421, 0.118], [-0.044, 0.118, 11.74]], "sites_fractional": [["O", 0.32, 0.6822, 0.245], ["O", 0.0618, 0.604, 0.0132], ["N", 0.5727, 0.3411, 0.1853], ["O", 0.48, 0.0669, 0.7127], ["Al", 0.1711, 0.3837, 0.3336], ["O", 0.3763, 0.2959, 0.066], ["Al", 0.079, 0.2126, 0.1884], ["O", 0.0003, 0.9203, 0.436], ["Al", 0.3645, 0.5412, 0.3039], ["O", 0.9218, 0.0183, 0.6441], ["O", 0.2569, 0.3366, 0.4831], ["O", 0.9298, 0.2822, 0.6048], ["Al", 0.4815, 0.869, 0.7704], ["N", 0.844, 0.8708, 0.811], ["Al", 0.8537, 0.1139, 0.0553], ["N", 0.7376, 0.9748, 0.0367], ["Al", 0.0888, 0.8854, 0.1466], ["Al", 0.3525, 0.3971, 0.9557], ["Al", 0.363, 0.0724, 0.814], ["Al", 0.966, 0.6103, 0.6433], ["Al", 0.474, 0.6527, 0.6533], ["Ba", 0.687, 0.1556, 0.6018], ["Al", 0.7637, 0.5172, 0.2202], ["Al", 0.3997, 0.15, 0.6122], ["O", 0.0826, 0.057, 0.8002], ["Al", 0.5678, 0.9409, 0.0605], ["Al", 0.9653, 0.0203, 0.3186], ["O", 0.1656, 0.9277, 0.0176], ["Al", 0.2039, 0.6005, 0.5336], ["O", 0.8181, 0.95, 0.2849], ["N", 0.7607, 0.2341, 0.0132], ["Al", 0.3195, 0.1487, 0.0747], ["O", 0.4421, 0.5122, 0.4324], ["N", 0.7545, 0.7894, 0.5723], ["Ba", 0.3779, 0.9544, 0.3299], ["O", 0.0999, 0.9896, 0.2487], ["Al", 0.8673, 0.865, 0.6523], ["Al", 0.502, 0.3664, 0.7454], ["O", 0.3347, 0.6259, 0.6021], ["O", 0.2803, 0.1112, 0.9277], ["O", 0.6303, 0.3019, 0.7828], ["O", 0.7622, 0.3152, 0.4462], ["Al", 0.2138, 0.1874, 0.4547], ["Al", 0.3143, 0.8989, 0.9832], ["N", 0.5754, 0.943, 0.2187], ["O", 0.4799, 0.5705, 0.2074], ["O", 0.9984, 0.3987, 0.3922], ["N", 0.931, 0.1469, 0.1983], ["O", 0.4574, 0.3003, 0.6091], ["O", 0.6592, 0.6755, 0.8946], ["O", 0.1838, 0.9073, 0.6218], ["Al", 0.4101, 0.6666, 0.0977], ["Al", 0.594, 0.7882, 0.2395], ["O", 0.5128, 0.5203, 0.7489], ["O", 0.3397, 0.1127, 0.4822], ["O", 0.5774, 0.9175, 0.8817], ["O", 0.9848, 0.7664, 0.6154], ["Ba", 0.872, 0.7393, 0.3778], ["N", 0.8089, 0.3633, 0.2326], ["Al", 0.618, 0.8396, 0.5102], ["O", 0.8574, 0.5411, 0.5467], ["Al", 0.1835, 0.6834, 0.3082], ["Al", 0.8895, 0.3906, 0.5021], ["Al", 0.6483, 0.3462, 0.3397], ["O", 0.8415, 0.6234, 0.7404], ["Al", 0.9567, 0.438, 0.2477], ["Ba", 0.1565, 0.3412, 0.7238], ["Al", 0.7464, 0.6343, 0.6138], ["O", 0.6997, 0.1676, 0.2773], ["O", 0.3648, 0.1424, 0.2201], ["N", 0.9081, 0.5845, 0.2196], ["O", 0.5155, 0.8191, 0.6277], ["N", 0.4464, 0.5321, 0.9928], ["O", 0.7337, 0.7525, 0.1831], ["O", 0.3191, 0.751, 0.0144], ["Al", 0.5407, 0.4748, 0.1103], ["O", 0.3445, 0.9168, 0.831], ["Al", 0.5209, 0.6063, 0.8721], ["Al", 0.7039, 0.2751, 0.1432], ["Al", 0.1169, 0.4719, 0.0498], ["Al", 0.8444, 0.2234, 0.3116], ["O", 0.631, 0.988, 0.4564], ["N", 0.5742, 0.7473, 0.3864], ["O", 0.1614, 0.7346, 0.4493], ["Al", 0.6949, 0.6847, 0.0461], ["Al", 0.4271, 0.2844, 0.2279], ["O", 0.3812, 0.3313, 0.8265], ["Al", 0.676, 0.0156, 0.3134], ["O", 0.2785, 0.1347, 0.703], ["N", 0.7762, 0.0986, 0.8048], ["Al", 0.7261, 0.9612, 0.8784], ["O", 0.3232, 0.3926, 0.2736], ["O", 0.604, 0.5955, 0.5737], ["O", 0.5064, 0.291, 0.3858], ["Al", 0.5755, 0.5947, 0.4231], ["Al", 0.7194, 0.2232, 0.8705], ["O", 0.9056, 0.1295, 0.4183], ["Al", 0.9642, 0.6777, 0.1014], ["O", 0.9649, 0.0727, 0.9617], ["N", 0.1033, 0.5484, 0.6432], ["Al", 0.0896, 0.8443, 0.5258], ["O", 0.6726, 0.5111, 0.3462], ["O", 0.4195, 0.9925, 0.0465], ["Al", 0.8077, 0.8881, 0.1454], ["O", 0.8441, 0.686, 0.9974], ["Al", 0.4114, 0.363, 0.4724], ["O", 0.6797, 0.5401, 0.0966], ["Ba", 0.2111, 0.6837, 0.8213], ["O", 0.1607, 0.1619, 0.0774], ["Al", 0.8098, 0.717, 0.8553], ["N", 0.0891, 0.3875, 0.1801], ["O", 0.146, 0.2225, 0.3277], ["Al", 0.9223, 0.0316, 0.8105], ["Al", 0.9606, 0.1423, 0.5551], ["O", 0.4448, 0.7148, 0.7976], ["O", 0.101, 0.7408, 0.2024], ["O", 0.5462, 0.7583, 0.0859], ["Al", 0.1217, 0.0708, 0.9564], ["O", 0.2063, 0.5405, 0.3782], ["O", 0.112, 0.1387, 0.5589], ["O", 0.9455, 0.8422, 0.114], ["O", 0.2061, 0.4359, 0.94], ["Al", 0.1571, 0.0416, 0.6717]]}, "run_times": ["r²SCAN and HSE06 on the channel's crystal in our DFT code (8 atoms): 8 s on 16 vCPUs (Intel Xeon).", "melt and quench of the insulator on the channel with PET-MAD, 10 runs (295 atoms): 1,036 to 1,974 s each on 16 vCPUs (AMD EPYC, Intel Xeon).", "r²SCAN relaxation of the stack in our DFT code, 10 runs (391 atoms): 202 to 353 s each on 16 vCPUs (AMD EPYC, Intel Xeon).", "melt, quench and vibrations of the glass with PET-MAD, on its energy's gradient, 6 runs (123 atoms): 2,345 to 4,300 s each on 4 vCPUs (AMD EPYC, Intel Xeon).", "r²SCAN relaxation of the glass in our DFT code, 6 runs (123 atoms): 107 to 914 s each on 16 vCPUs (AMD EPYC, Intel Xeon).", "levels of the glass in our DFT code, once with HSE06 and twice with dielectric-dependent PBE0, 6 runs (123 atoms): 154 to 340 s each on 16 vCPUs (AMD EPYC, Intel Xeon)."]}